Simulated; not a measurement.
{"formula": "BiCuGe2O6", "space_group": "C2/c", "property": "orbital make-up of the electronic states", "method": {"name": "r²SCAN, with Löwdin's projections of the states", "program": "our DFT code", "known_error": "In our tests on 61 crystals, our DFT code and VASP agreed within 0.05 eV on a centre and 1 point on a share nine times in ten, but another choice of orbitals often changes a share by 10 to 60% of itself, and typically moves a centre by 0.1 eV, or by 0.3 for an early metal's d and 0.7 for a metal's p."}, "notes": ["Our DFT code projects the states on free atoms' orbitals, made orthogonal by Löwdin's method, and our own script averages over energy, so counts and shares are approximate.", "A shell's centre is the mean energy of the middle 80% of its filled states, over all its element's atoms, and its marks are the means around their 10% and 90% points. Its count includes its share of the bonds, so a formally empty shell has one too.", "What a shell has below the lowest energy that is counted, as in the 2s bands of N, O and F, is left out, so its count can be short.", "Energies are from the valence-band top, and states are counted down to −12 eV, or −17 for Bi 6s and Ge 4s. A shell may have gaps between its marks, so its centre is a mean and needn't be a level. Weight in a distant band can pull a mark far out, and the centre too.", "The shares of the highest filled and the lowest empty state are means over any states that are degenerate with them. Those within 0.3 eV can differ, since a flatter band nearby can outweigh that state.", "The rest of the states lies in shells that aren't named, such as most elements' outer s, or in no orbital, as between the atoms. Most metals' empty p shells aren't projected on, so their neighbours' counts and shares take in part of that weight.", "These states are calculated without spin–orbit coupling, which would split Bi 6p.", "The remaining notes are on the crystal's structure and ground state.", "r²SCAN binds monovalent Cu in oxides too weakly against divalent Cu and the metal, by about 0.1 eV for each Cu atom in our test against measurement. So it makes Cu₂O unstable against CuO and Cu, though the real one is stable.", "r²SCAN puts Cu's and Ag's filled d levels too high, so such a compound's gap is typically 0.8 to 1.5 eV too narrow, and can close.", "With spin–orbit coupling a gap in r²SCAN is usually too narrow, so it needn't be nearer the real one than the gap without."], "values": {"filled_shells": {"Bi 6s": {"electrons_per_atom": 1.8, "centre_eV": -9.66, "lower_mark_eV": -11.5, "upper_mark_eV": -2.1}, "Bi 6p": {"electrons_per_atom": 1.2, "centre_eV": -5.57, "lower_mark_eV": -7.4, "upper_mark_eV": -3.3}, "Cu 3d": {"electrons_per_atom": 9.7, "centre_eV": -0.61, "lower_mark_eV": -2.3, "upper_mark_eV": -0.2}, "Ge 4s": {"electrons_per_atom": 0.5, "centre_eV": -9.32, "lower_mark_eV": -10.7, "upper_mark_eV": -6.7}, "Ge 4p": {"electrons_per_atom": 1.0, "centre_eV": -6.19, "lower_mark_eV": -8.0, "upper_mark_eV": -3.9}, "O 2p": {"electrons_per_atom": 5.0, "centre_eV": -4.6, "lower_mark_eV": -7.9, "upper_mark_eV": -2.7}}, "shares_within_0.3_eV_of_the_valence_band_top_percent": {"Cu 3d": 69, "O 2p": 14, "Ge 4p": 1, "Bi 6p": 1, "the rest": 14}, "shares_within_0.3_eV_of_the_conduction_band_bottom_percent": {"Bi 6p": 54, "O 2p": 15, "Ge 4s": 9, "Cu 3d": 2, "Ge 4p": 1, "the rest": 18}, "shares_of_the_highest_filled_state_percent": {"Cu 3d": 69, "O 2p": 17, "Ge 4p": 1, "the rest": 12}, "shares_of_the_lowest_empty_state_percent": {"Bi 6p": 56, "O 2p": 14, "Ge 4s": 10, "Cu 3d": 1, "the rest": 18}}, "structure": {"cell": {"a": 10.411, "b": 10.05, "c": 5.644, "beta": 110.71}, "sites": [["Bi", "4e", 0, 0.1213, 0.25], ["Cu", "4e", 0, 0.7239, 0.25], ["Ge", "8f", 0.1924, 0.4272, 0.2037], ["O", "8f", 0.1263, 0.2724, 0.0824], ["O", "8f", 0.1278, 0.0557, 0.6659], ["O", "8f", 0.1343, 0.4517, 0.4614]], "relaxed_in": "r²SCAN", "starting_structure": "a calculated one from the Alexandria database"}, "ground_state": {"method": "r²SCAN", "program": "our DFT code", "energy_above_hull_meV_per_atom": 105, "magnetic_order": "none"}, "run_times": {"this_property": ["Our DFT code, r²SCAN single point with density of states (20 atoms, 80 k-points, 704-point k-mesh for the density of states): 38 s on 16 vCPUs (AMD EPYC)."]}}